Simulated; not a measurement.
{"formula": "SnICl", "space_group": "Pnma", "property": "Seebeck coefficient against doping and temperature", "of": {"carriers": "holes"}, "method": {"name": "Boltzmann equation at a constant relaxation time, on r²SCAN's bands with spin–orbit coupling and without rVV10", "program": "The DFT code and BoltzTraP2 26.3.1", "known_error": "In our only tests with gaps over 1 eV in r²SCAN, on three oxides and TiCoSb, whose gaps reach 2.2 eV, it fell short of all 14 measured coefficients, typically by a third. Our checks add no k-points between the lines that a note describes, so a value can occasionally be off by several times what they show, above all where many bands cross near an edge, as in a supercell."}, "notes": ["Each mass is that of one parabolic band with as many holes and the same conductivity or Seebeck coefficient.", "The values without an axis are for grains of all orientations side by side.", "While one sign of carrier conducts, the coefficient depends on how the relaxation time changes with energy, and not on its length. The second set of values has scattering in proportion to the density of states, which in doped crystals missed measurements by more, nearly always falling short, and sometimes had the wrong sign.", "The highest power factor is sought among the dopings of 10¹⁷ to 10²¹ per cm³ that give the coefficient the carriers' own sign, and leave the Fermi level within 0.5 eV of the gap.", "Doping only moves the Fermi level in the static crystal's bands, which is crude at 10²¹ per cm³. Phonon drag and polarons are left out, and whether the crystal can be so doped or so heated isn't calculated.", "The remaining notes are on the crystal's structure and ground state.", "The gap of a halide in r²SCAN+rVV10 is typically 25 to 35% too narrow, by our tests.", "With spin–orbit coupling a gap in r²SCAN+rVV10 is usually too narrow, so it needn't be nearer the real one than the gap without."], "structure": {"cell": {"a": 8.525, "b": 4.384, "c": 10.139}, "sites": [["Sn", "4c", 0.1422, 0.25, 0.1489], ["I", "4c", 0.4901, 0.25, 0.83], ["Cl", "4c", 0.357, 0.25, 0.4466]], "relaxed_in": "r²SCAN+rVV10", "starting_structure": "a calculated one from the Materials Project"}, "values": {"net_doping_per_cm3": [1e+18, 1e+19, 1e+20, 1e+21], "seebeck_coefficient_microvolt_per_K": {"300 K": [682, 483, 286, 104], "600 K": [747, 549, 351, 155], "900 K": [780, 581, 383, 184]}, "seebeck_coefficient_with_scattering_by_density_of_states_microvolt_per_K": {"300 K": [653, 455, 258, 77], "600 K": [718, 520, 322, 129], "900 K": [755, 557, 359, 163]}, "seebeck_coefficient_by_axis_microvolt_per_K": {"a": {"300 K": [702, 504, 308, 123], "600 K": [774, 575, 377, 181], "900 K": [807, 608, 410, 211]}, "b": {"300 K": [670, 471, 274, 92], "600 K": [734, 535, 337, 142], "900 K": [766, 568, 369, 172]}, "c": {"300 K": [714, 516, 318, 121], "600 K": [764, 566, 367, 164], "900 K": [786, 588, 389, 187]}}, "conductivity_over_relaxation_time_1e18_per_ohm_m_s": {"300 K": [0.018, 0.18, 1.8, 18], "600 K": [0.016, 0.16, 1.6, 15], "900 K": [0.014, 0.14, 1.4, 13]}, "conductivity_over_relaxation_time_by_axis_1e18_per_ohm_m_s": {"a": {"300 K": [0.0093, 0.093, 0.95, 11], "600 K": [0.01, 0.1, 1.0, 10], "900 K": [0.0099, 0.099, 0.99, 9.8]}, "b": {"300 K": [0.037, 0.37, 3.7, 32], "600 K": [0.03, 0.3, 3.0, 26], "900 K": [0.024, 0.24, 2.4, 21]}, "c": {"300 K": [0.0079, 0.079, 0.81, 9.8], "600 K": [0.0087, 0.087, 0.88, 8.8], "900 K": [0.0079, 0.079, 0.79, 7.5]}}, "fermi_level_below_the_valence_band_top_eV": {"300 K": [-0.15, -0.09, -0.02, 0.07], "600 K": [-0.34, -0.22, -0.1, 0.05], "900 K": [-0.55, -0.37, -0.19, 0.01]}, "conductivity_mass_in_electron_masses": {"300 K": [1.6, 1.6, 1.6, 1.6], "600 K": [1.7, 1.7, 1.7, 1.9], "900 K": [2.0, 2.0, 2.0, 2.2]}, "seebeck_mass_in_electron_masses": {"300 K": [4.3, 4.3, 4.2, 3.8], "600 K": [3.6, 3.6, 3.5, 3.2], "900 K": [3.1, 3.1, 3.0, 2.8]}, "highest_power_factor_over_relaxation_time_1e10_W_per_m_K2_s": {"300 K": 22, "600 K": 37, "900 K": 44}, "doping_at_that_power_factor_per_cm3": {"300 K": 5e+20, "600 K": 8e+20, "900 K": 1e+21}, "seebeck_coefficient_at_that_power_factor_microvolt_per_K": {"300 K": 158, "600 K": 178, "900 K": 188}, "gap_of_these_bands_eV": 2.6}, "ground_state": {"method": "r²SCAN+rVV10", "program": "dft", "energy_above_hull_meV_per_atom": 0, "magnetic_order": "none"}, "notes_on_the_results": {"notes": ["The bands have a gap of 2.60 eV, against a gap of 2.76 eV without spin–orbit coupling.", "Within 0.3 eV of their top, the valence bands have maxima at Γ (one valley), at the zone-boundary point k = (0, 0.5, 0.5) (one valley, shared by 2 bands, 0.03 eV lower) and at a point near k = (0.5, 0.14, 0) (2 valleys, 0.08 eV lower). Here k is in the reciprocal axes of the conventional cell. Valleys with a barrier of under 15 meV between them count as one. Where two bands cross, the interpolation can make the crossing look like a valley.", "The sums count the calculated bands' states within 1.2 eV of the band edges, with BoltzTraP2's limit on the Fermi function's argument (fd._FD_XMAX) set to 60. For the second set, our script finds the mean squared velocity at each energy in bins of 0.005 meV, on up to eight randomly shifted k-meshes.", "BoltzTraP2 interpolated the bands from 612 k-points that symmetry leaves distinct, and misses further points near the edges by about 1 meV. The crystal's lattice planes lie up to 10.1 Å apart, so each k-point near a band edge was put on a line of 12 across the zone, at right angles to those planes. As a check, the sums were repeated with lines of half as many, and with a Fourier series that is smoother from one line to the next, each time with other random shifts. That changes the given tables of Seebeck coefficients and conductivities by 2% or less, with a coefficient's size taken as at least 86 μV/K and at most 500."]}, "run_times": {"this_property": ["r²SCAN single point, 2 runs (12 atoms): 13 s (36 k-points) and 20 s (108 k-points) on 4 vCPUs (AMD EPYC).", "r²SCAN single point with band energies (12 atoms, 36 k-points, bands at 56 k-points): 8 s on 16 vCPUs (AMD EPYC).", "r²SCAN single point with band energies, 4 runs (12 atoms, 36 k-points): from 16 s (bands at 10 k-points) to 21 s (bands at 33 k-points) on 4 vCPUs (AMD EPYC), summing to 74 s.", "r²SCAN+SOC single point with band energies, 3 runs (12 atoms, 36 k-points): from 19 s (bands at 28 k-points) to 68 s (bands at 148 k-points) on 16 vCPUs, summing to 2.4 min.", "r²SCAN+SOC single point with band energies, 2 runs (12 atoms, 36 k-points): 81 s (bands at 164 k-points) and 2.2 min (bands at 165 k-points) on 16 vCPUs (Intel Xeon).", "BoltzTraP2, band interpolation and Boltzmann transport, 3 runs (12 atoms, 15 bands): from 16 s (470 irreducible k-points) to 17 s (612 irreducible k-points) on 4 vCPUs (AMD EPYC), summing to 50 s.", "BoltzTraP2, band interpolation and search for valleys (12 atoms, 15 bands, 289 irreducible k-points): 2 s on 4 vCPUs (AMD EPYC).", "Together these used 1.8 vCPU-hours."]}}